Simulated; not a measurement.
{"formula": "C10H8I3N2Sb", "space_group": "P-1", "property": "spin–orbit splittings at the band edges", "method": {"name": "r²SCAN with spin–orbit coupling", "program": "dft", "known_error": "In our tests on 11 semiconductors with no atom heavier than tellurium, r²SCAN's split-off energies were typically 5% under the measured ones (in Carrier and Wei, arXiv:cond-mat/0403409), while its gaps are usually too narrow, and its spin splittings have had only one test against measurement (Sakano et al., arXiv:1205.3005)."}, "notes": ["The bands, and so the gap, were made self-consistent with spin–orbit coupling, with no atom moved.", "The crystal has an inversion, which with time reversal keeps every level twofold, so no band's spins are split.", "Coordinates of k are in the reciprocal axes of the conventional cell.", "The remaining notes are on the crystal's structure and ground state.", "The gap in r²SCAN+rVV10 is typically 20 to 30% too narrow, by our tests.", "With spin–orbit coupling a gap in r²SCAN+rVV10 is usually too narrow, so it needn't be nearer the real one than the gap without."], "structure": {"cell": {"a": 7.597, "b": 10.021, "c": 10.783, "alpha": 117.72, "beta": 90.38, "gamma": 95.56}, "sites": [["N", "2i", 0.1361, 0.1234, 0.2861], ["N", "2i", 0.2725, 0.3111, 0.7473], ["H", "2i", 0.068, 0.7641, 0.7326], ["H", "2i", 0.095, 0.3359, 0.6155], ["H", "2i", 0.1297, 0.4493, 0.271], ["H", "2i", 0.2939, 0.5303, 0.588], ["H", "2i", 0.319, 0.5083, 0.1394], ["H", "2i", 0.3564, 0.0261, 0.3051], ["H", "2i", 0.4292, 0.7715, 0.6898], ["H", "2i", 0.4668, 0.3003, 0.8763], ["Sb", "2i", 0.0546, 0.0979, 0.7367], ["C", "2i", 0.0746, 0.2406, 0.279], ["C", "2i", 0.186, 0.3589, 0.2804], ["C", "2i", 0.226, 0.3749, 0.6686], ["C", "2i", 0.3113, 0.1227, 0.2995], ["C", "2i", 0.3376, 0.4835, 0.654], ["C", "2i", 0.3692, 0.3571, 0.2898], ["C", "2i", 0.4309, 0.2378, 0.3034], ["C", "2i", 0.4329, 0.3543, 0.8139], ["C", "2i", 0.4469, 0.5388, 0.1964], ["C", "2i", 0.4934, 0.4722, 0.2784], ["I", "2i", 0.1417, 0.7085, 0.0293], ["I", "2i", 0.242, 0.8614, 0.4801], ["I", "2i", 0.288, 0.0599, 0.9177]], "relaxed_in": "r²SCAN+rVV10", "starting_structure": "a measured one from the Crystallography Open Database"}, "values": {"r²SCAN_gap_without_the_coupling_eV": 1.7, "r²SCAN_gap_with_the_coupling_eV": 1.59, "valence_top_at": "zone-boundary point k = (0.5, 0, 0)", "conduction_bottom_at": "zone-boundary point k = (0.5, −0.5, 0)", "valence_spin_splitting_meV": 0, "valence_spin_splitting_coefficient_α_eV_Å": 0, "conduction_spin_splitting_meV": 0, "conduction_spin_splitting_coefficient_α_eV_Å": 0}, "ground_state": {"method": "r²SCAN+rVV10", "program": "dft", "energy_above_hull_meV_per_atom": 220, "magnetic_order": "none"}, "notes_on_the_results": {"notes": ["Without the coupling, neither edge is a threefold level that lies clear of the other bands, so no split-off energy is given."]}, "run_times": {"this_property": ["r²SCAN single point, 2 runs (48 atoms): 11 s (18 k-points) and 22 s (60 k-points) on 16 vCPUs (AMD EPYC).", "r²SCAN single point with band energies, 3 runs (48 atoms, 18 k-points): from 15 s (bands at 30 k-points) to 27 s (bands at 53 k-points) on 16 vCPUs (AMD EPYC), summing to 69 s.", "r²SCAN+SOC single point with band energies (48 atoms, 18 k-points, with a search for the band edges over many further k-points): 35 s on 16 vCPUs (AMD EPYC).", "Together these used 37 vCPU-minutes."]}}